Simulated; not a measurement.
{"formula": "Rb3AgF7", "space_group": "P4/mbm", "property": "magnetic ground state among collinear orders", "method": {"name": "r²SCAN", "program": "dft", "known_error": "On insulators without a U in our tests, it told rightly whether a magnet has a net moment or is an antiferromagnet in 124 of 135, missed measured ordered moments by 0.4 μB on average, and gave an order to 9 of 22 that really have none. Its competing phases and elements may have used any of our builds. Put on one zero, their energies agreed within 0.13 meV per atom in nine of ten, but about one magnetic run in fifty ended in another state."}, "notes": ["The moments are spins alone, and a site's is that within a sphere whose radius is about 0.4 of its atom's shortest bond.", "A label such as F3 counts that element's sites, in the structure's order."], "caution": "Some of these results are doubtful; see the notes after them.", "values": {"magnetic_order": "antiferromagnetic", "kind_of_order_is_decided_in_this_method": true, "net_moment_μB_per_formula_unit": 0.0, "site_moments_μB": {"Ag": [0.4, -0.4], "F3": [0.15, -0.15]}, "list_of_orders": [{"order": "the ground state's order (spins opposed in all of the Ag–Ag pairs at 5.68 Å and all at 6.14 Å)", "energy_meV_per_magnetic_atom": -1.1}, {"order": "spins opposed in half of the Ag–Ag pairs at 5.68 Å and all at 6.14 Å", "energy_meV_per_magnetic_atom": -0.7}, {"order": "spins opposed in none of the Ag–Ag pairs at 5.68 Å and all at 6.14 Å", "energy_meV_per_magnetic_atom": -0.4}, {"order": "spins opposed in all of the Ag–Ag pairs at 5.68 Å and none at 6.14 Å", "energy_meV_per_magnetic_atom": -0.4}, {"order": "parallel spins", "energy_meV_per_magnetic_atom": 0}]}, "structure": {"cell": {"a": 8.029, "c": 6.143}, "sites": [["Rb", "2a", 0, 0, 0], ["Rb", "4h", 0.1823, 0.6823, 0.5], ["Ag", "2d", 0, 0.5, 0], ["F", "2b", 0, 0, 0.5], ["F", "4g", 0.1672, 0.6672, 0], ["F", "8k", 0.3779, 0.8779, 0.2383]], "relaxed_in": "r²SCAN", "starting_structure": "a calculated one from the Alexandria database"}, "ground_state": {"method": "r²SCAN", "program": "dft", "energy_above_hull_meV_per_atom": 12}, "notes_on_the_results": {"notes": ["By their coarse meshes of k-points, the list's energies can be several meV off.", "Spins are opposed in all of the Ag–Ag pairs at 5.68 Å and in all at 6.14 Å.", "This is the lowest state found from seven collinear starts. The list's distances and energies, per Ag, are from rougher runs with fewer k-points, on the structure relaxed from parallel spins. With the full k-points, and relaxed only where that promised a gain, this state lies 1.1 meV per Ag below parallel spins. Relaxing this order promised next to no gain, so its structure is the one to which the parallel start relaxed. The list leaves out further states, from −0.1 up.", "Without a U, the gap in r²SCAN of a compound with moments on an open d shell can be several times too narrow."]}}